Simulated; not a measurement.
{"formula": "Y6NbO12", "space_group": "R-3", "property": "band gap", "method": {"name": "HSE06, without phonons or spin–orbit coupling", "program": "dft", "known_error": "We have no test on such magnets, and in our tests on 44 magnetic insulators of 3d metals HSE06 missed the measured gap by 0.7 eV on average."}, "notes": ["Whether the gap is direct is judged in the zone of the magnetic cell, which is twice as large as the crystal's primitive cell and folds its bands.", "The remaining notes are on the crystal's structure and ground state.", "r²SCAN can choose the wrong magnetic order, or give one to a crystal that really has none."], "caution": "The crystal's structure or ground state is in some doubt; see the notes after the results.", "structure": {"cell": {"a": 9.787, "c": 9.3}, "sites": [["Y", "18f", 0.0515, 0.2609, 0.6499], ["Nb", "3a", 0, 0, 0], ["O", "18f", 0.0402, 0.2255, 0.3996], ["O", "18f", 0.0405, 0.1925, 0.8894]], "relaxed_in": "r²SCAN", "starting_structure": "a calculated one from the Alexandria database"}, "values": {"band_gap_eV": 1.72, "gap_type": "indirect", "least_direct_gap_eV": 1.75, "sizes_of_the_largest_moments_within_atomic_spheres_μB": {"O": 0.45}}, "ground_state": {"method": "r²SCAN", "program": "dft", "energy_above_hull_meV_per_atom": 25, "band_gap_eV": 0.65, "magnetic_order": "antiferromagnetic"}, "notes_on_the_results": {"notes": ["The remaining notes are on the crystal's structure and ground state.", "In its magnetic order, a distortion strains the crystal by up to 2.1% and shifts atoms by up to 0.09 Å, which is averaged out in the structure that is given."]}, "run_times": {"this_property": ["HSE06 single point with band energies (38 atoms, 18 k-points, bands at 5 k-points, spin-polarised): 11 min on 32 vCPUs (AMD EPYC)."]}}